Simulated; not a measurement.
{"formula": "Ca3Ni7Ga2", "space_group": "R-3m", "property": "electric field gradients and quadrupole couplings", "method": {"name": "r²SCAN", "program": "our DFT code", "known_error": "In our tests on 74 crystals, 83 quadrupole couplings of various elements lay typically 10% from the measured ones, and within 25% four times in five, though small ones can be far off."}, "notes": ["The gradients are for atoms at rest. Vzz is the tensor's principal value of largest size. A coupling is the size of eQVzz/h, for the isotope's tabulated quadrupole moment Q (Stone, IAEA, INDC(NDS)-0833, 2021). A site's number counts its element's sites in the structure's order."], "caution": "Some of these results are doubtful; see the notes after them.", "values": {"sites": {"Ca1": {"Vzz_1e21_V_per_m2": 2.05, "asymmetry": 0.0, "isotope": "43Ca", "quadrupole_coupling_size_MHz": 2.02, "highest_NQR_line_MHz": 0.433}, "Ca2": {"Vzz_1e21_V_per_m2": 0.03}, "Ni1": {"Vzz_1e21_V_per_m2": -1.8, "asymmetry": 0.0, "isotope": "61Ni", "quadrupole_coupling_size_MHz": 7.05, "highest_NQR_line_MHz": 3.53}, "Ni2": {"Vzz_1e21_V_per_m2": -3.03, "asymmetry": 0.6, "isotope": "61Ni", "quadrupole_coupling_size_MHz": 11.9, "highest_NQR_line_MHz": 6.28}, "Ga": {"Vzz_1e21_V_per_m2": -8.51, "asymmetry": 0.0, "Vzz_axis": "along c", "isotope": "69Ga", "quadrupole_coupling_size_MHz": 35.2, "highest_NQR_line_MHz": 17.6}}}, "structure": {"cell": {"a": 5.157, "c": 23.402}, "sites": [["Ca", "3a", 0, 0, 0], ["Ca", "6c", 0, 0, 0.1409], ["Ni", "3b", 0, 0, 0.5], ["Ni", "18h", 0.1628, 0.8372, 0.4142], ["Ga", "6c", 0, 0, 0.3316]], "relaxed_in": "r²SCAN", "starting_structure": "a calculated one from the Alexandria database"}, "ground_state": {"method": "r²SCAN", "program": "our DFT code", "energy_above_hull_meV_per_atom": 9, "magnetic_order": "none"}, "notes_on_the_results": {"notes": ["By Löwdin's projections, Ga's p orbital along the axis of Vzz holds 0.98 electrons, and the two across it 0.79 each on average. These counts move charge from anions to cations, so they compare only between sites with like neighbours, and to about 0.03 electron. In our tests an imbalance of under 0.2 electron followed the gradient poorly.", "The gradient at Ni1 and Ni2 is less sure than the known error says. In our repeats of gradients over 0.3 × 10²¹ V/m² that passed our other checks, our DFT code's and VASP's sizes differed by over a quarter at 17 of 48 sites of Ni and 12 of 44 of Ir, against 4% of all others.", "At Ca1, Ca2, Ni1 and Ni2, a coarser mesh of k-points may change the gradient by up to a quarter, or by 0.04 × 10²¹ V/m² where it is small.", "At Ca2 the asymmetry comes out as 0.00, and 43Ca's coupling and highest NQR line as 0.03 and 0.007 MHz. Only Vzz is given as a value, and it shows only that the gradient is near zero, since in a metal so small a one may be mostly the k-mesh's noise."]}, "run_times": {"this_property": ["Our DFT code, r²SCAN single point with electric field gradients (12 atoms, 1,323 k-points): 14 s on 16 vCPUs (AMD EPYC).", "Our DFT code, r²SCAN single point with electric field gradients (12 atoms, 500 k-points): 25 s on 4 vCPUs (AMD EPYC).", "Our DFT code, r²SCAN single point (12 atoms, 500 k-points): 45 s on 4 vCPUs (Intel Xeon).", "Together these used 8.4 vCPU-minutes."]}}